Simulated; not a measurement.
{"formula": "RbHgIF2", "space_group": "P2_1/m", "property": "refractive index and optical absorption", "method": {"name": "r²SCAN+rVV10 by independent particles, moved to HSE06's gap, without excitons, local fields, phonons or spin–orbit coupling", "program": "dft", "known_error": "In our tests on 54 crystals with direct gaps over 1.2 eV, it missed the refractive index measured below the gap by 3% on average, while Abbe numbers were about a quarter too high, and absorption near the edge was often only half the measured."}, "notes": ["If p, d or f levels of Hg and I form a band edge, spin–orbit coupling mixes them, which can brighten a weak or forbidden transition, though not one that parity forbids, and can shrink the spread between polarisations.", "The onsets share the error of HSE06's gap. In our tests on 150 semiconductors to which it gave 1 to 4 eV, HSE06 missed the measured gap by 0.3 eV on average, and was up to about 1 eV too narrow in ionic ones.", "The remaining notes are on the crystal's structure and ground state.", "The gap of a halide in r²SCAN+rVV10 is typically 25 to 35% too narrow, by our tests.", "With spin–orbit coupling a gap in r²SCAN+rVV10 is usually too narrow, so it needn't be nearer the real one than the gap without."], "caution": "Some of these results are doubtful; see the notes after them.", "values": {"refractive_index_at_long_wavelengths": 1.79, "electronic_permittivity": 3.21, "refractive_index_at_589_nm": 1.84, "refractive_index_at_589_nm_by_polarisation": {"along b": 1.73, "at 31° from c": 1.75, "at 24° from a": 2.03}, "birefringence_at_long_wavelengths": 0.26, "birefringence_at_589_nm": 0.303, "abbe_number": 20, "onset_of_direct_absorption_at_1_per_μm_eV": 3.4, "onset_above_band_gap_eV": 0.06, "onset_of_direct_absorption_at_10_per_μm_eV": 4.23, "direct_absorption_at_589_nm_per_μm": 0, "efficiency_of_an_ideal_solar_cell_0.5_μm_thick_by_direct_absorption_percent": 1.6}, "structure": {"cell": {"a": 6.721, "b": 4.864, "c": 8.299, "beta": 97.08}, "sites": [["Rb", "2e", 0.1768, 0.25, 0.4003], ["Hg", "2e", 0.1732, 0.25, 0.9086], ["I", "2e", 0.5197, 0.25, 0.7924], ["F", "2e", 0.9676, 0.25, 0.6637], ["F", "2e", 0.968, 0.25, 0.085]], "relaxed_in": "r²SCAN+rVV10", "starting_structure": "a calculated one from the Alexandria database"}, "ground_state": {"method": "r²SCAN+rVV10", "program": "dft", "energy_above_hull_meV_per_atom": 37, "magnetic_order": "none"}, "notes_on_the_results": {"notes": ["Every transition is moved up by 0.77 eV, which makes the least direct gap 3.35 eV, as in HSE06. That is also its band gap, to within 0.02 eV.", "The transition across r²SCAN+rVV10's least direct gap, at Γ, is weak: its Kane energy 2|p|²/m is 0.68 eV, as a mean over polarisations. That is summed over the 2 transitions within about 0.03 eV of the lowest. The first transition at that point whose mean Kane energy is 1 eV or more lies 0.65 eV higher.", "Some polarisation reaches 1 per μm at 3.37 eV, and at 3.75 eV all of them do, a spread of 0.38 eV. The first polarisation lies at 6° from c and the last at 29° from a, 74° apart.", "Up to 10 eV, the mean ε₂, smoothed by 0.1 eV, has peaks of 2.5 at 5.0 eV, 2.8 at 6.1 eV, 5.7 at 7.5 eV and 3.7 at 9.0 eV.", "Spin–orbit coupling, which is left out, narrows the least direct gap by 0.33 eV, and may move the onsets by as much. A solar cell's efficiency could be far from this one."]}, "run_times": {"this_property": ["HSE06 single point with band energies (10 atoms, 36 k-points, bands at 4 k-points): 29 s on 16 vCPUs (Intel Xeon).", "r²SCAN+rVV10 single point with independent-particle optics (10 atoms, 72 k-points, 36-point k-mesh for the optics, 109 bands, k·p interpolation between the k-points): 82 s on 4 vCPUs (Intel Xeon).", "r²SCAN+rVV10 single point with independent-particle optics (10 atoms, 72 k-points, 1 k-point for the optics, 22 empty bands): 43 s on 4 vCPUs (Intel Xeon).", "Together these used 16 vCPU-minutes."]}}